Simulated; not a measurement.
{"formula": "MnIr5Al4", "space_group": "P4/mmm", "property": "surface energy and work function", "of": {"face": "(1 0 0)", "terminations": ["Mn0.5Al2.5 (out of MnAl4), with 5 Ir at 1.50 Å beneath it as cut", "Mn0.5Al1.5 (out of MnAl4), with 5 Ir at 1.50 Å beneath it as cut"]}, "method": {"name": "r²SCAN on a slab", "program": "dft", "known_error": "In our r²SCAN tests on four faces of Fe and Ni, work functions were 0.25 to 1.0 eV too low, and Fe's mean surface energy matched measurement; other magnets' are untested."}, "notes": ["The slab was started in the crystal's magnetic order, and no other was tried at the face.", "The surface stress is rough: in our test on one face of a metal, it went from 0.8 to 1.9 N/m with the mesh and the thickness.", "The moments are sizes, for each element's outermost atoms, however deep those lie. Each is within a sphere whose radius is about 0.4 of its atom's shortest bond, so a change in that bond at the face changes the value by that alone.", "The cut shares one plane's atoms unevenly between the two sides, and a face that ends in a whole plane can have very different values.", "The cut breaks 35.4 Ir–Al (2.55 to 2.63 Å), 11.1 Al–Al (3.00 to 3.02 Å), 11.1 Ir–Ir (3.00 Å), 8.9 Mn–Ir (2.66 Å) and 2.2 Mn–Mn (3.00 Å) bonds per nm², for the two new faces together.", "The slab's two sides differ, so its energy and stress are their means, and any pair of numbers is in the order of the terminations.", "The slab is bare and stoichiometric. A learned potential (PET-OMat) chose its cut and starting positions, from which r²SCAN relaxed it, with its middle held. A reconstruction may have been missed, and no other thickness was tried.", "The values leave out spin–orbit coupling.", "The remaining notes are on the crystal's structure and ground state.", "r²SCAN can give a metal moments that are too large, or that the real one lacks, and can choose the wrong order."], "caution": "Some of these results are doubtful; see the notes after them.", "structure": {"cell": {"a": 3.001, "c": 15.058}, "sites": [["Mn", "1a", 0, 0, 0], ["Ir", "1d", 0.5, 0.5, 0.5], ["Ir", "2h", 0.5, 0.5, 0.106], ["Ir", "2h", 0.5, 0.5, 0.3028], ["Al", "2g", 0, 0, 0.1995], ["Al", "2g", 0, 0, 0.4]], "relaxed_in": "r²SCAN", "starting_structure": "a calculated one from the Alexandria database", "slab": {"atoms": 80, "thickness_A": 12.0, "surface_cell": {"a": 3.0, "b": 30.12, "gamma": 90.0}}}, "values": {"mean_surface_energy_J_per_m2": 2.97, "work_function_eV": [3.82, 3.94], "mean_tensile_surface_stress_averaged_over_directions_N_per_m": 2.7, "outer_atoms_move_out_from_slab_middle_A": [{"Mn": 0.12, "Al": {"least": -0.18, "greatest": -0.01}}, {"Mn": 0.12, "Al": -0.18}], "moment_within_spheres_of_topmost_atoms_μB": [{"Mn": 4.17}, {"Mn": 4.17}], "their_moment_within_spheres_in_the_crystal_μB": [{"Mn": 3.92}, {"Mn": 3.92}]}, "ground_state": {"method": "r²SCAN", "program": "dft", "energy_above_hull_meV_per_atom": 9, "magnetic_order": "antiferromagnetic"}, "notes_on_the_results": {"notes": ["The final run, on a finer mesh than the relaxation's, leaves forces of up to 0.09 eV/Å, so the moves are rough.", "Another cut of this face gives 3.16 J/m², as the mean of its two sides."]}, "run_times": {"this_property": ["The learned potential PET-OMat, first guess at the structure, which DFT may not use (20 atoms): 7 s on 4 vCPUs (Intel Xeon).", "The learned potential PET-OMat, screening and relaxations of candidate slabs, 6 runs: from 12 s (at most 96 atoms) to 2.1 min (at most 125 atoms, 5 faces) on 16 vCPUs, summing to 5.4 min.", "r²SCAN relaxation in a fixed cell, 5 runs (spin-polarised, cell with vacuum): from 55 s (40 atoms, 81 k-points, 5 steps) to 9.6 min (80 atoms, 24 k-points, 5 steps) on 16 vCPUs, summing to 24 min.", "r²SCAN single point, 9 runs (spin-polarised): from 30 s (20 atoms, 972 k-points) to 21 min (80 atoms, 36 k-points, cell with vacuum) on 16 vCPUs, summing to 42 min.", "Together these used 19 vCPU-hours.", "These runs were for 5 cuts of its faces together."]}}